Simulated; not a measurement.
{"formula": "NaMg2(SO3)2(OH)·H2O", "space_group": "P-1", "property": "electric field gradients and quadrupole couplings", "method": {"name": "r²SCAN+rVV10", "program": "dft", "known_error": "In our tests on 74 crystals, 83 quadrupole couplings of various elements lay typically 10% from the measured ones, and within 25% four times in five, though small ones can be far off."}, "notes": ["The gradients are for atoms at rest. Vzz is the tensor's principal value of largest size. A coupling is the size of eQVzz/h, for the isotope's tabulated quadrupole moment Q (Stone, IAEA, INDC(NDS)-0833, 2021). A site's number counts its element's sites in the structure's order.", "Our tests had no ²H. Where water or a CH₃, NH₃ or NH₄ group turns, a measured coupling is an average, and can be far smaller.", "The remaining notes are on the crystal's structure and ground state.", "The gap in r²SCAN+rVV10 is typically 20 to 30% too narrow, by our tests."], "caution": "Some of these results are doubtful; see the notes after them.", "values": {"sites": {"Na": {"Vzz_1e21_V_per_m2": -1.18, "asymmetry": 0.23, "Vzz_axis": "at 15° to its shortest bond (to O)", "isotope": "23Na", "quadrupole_coupling_size_MHz": 2.96, "highest_NQR_line_MHz": 1.49}, "Mg1": {"Vzz_1e21_V_per_m2": -1.54, "asymmetry": 0.58, "isotope": "25Mg", "quadrupole_coupling_size_MHz": 7.4, "highest_NQR_line_MHz": 2.1}, "Mg2": {"Vzz_1e21_V_per_m2": -0.97, "asymmetry": 0.56, "isotope": "25Mg", "quadrupole_coupling_size_MHz": 4.66, "highest_NQR_line_MHz": 1.32}, "Mg3": {"Vzz_1e21_V_per_m2": 0.58, "asymmetry": 0.36, "isotope": "25Mg", "quadrupole_coupling_size_MHz": 2.77, "highest_NQR_line_MHz": 0.812}, "H1": {"Vzz_1e21_V_per_m2": 3.29, "asymmetry": 0.12, "isotope": "2H", "quadrupole_coupling_size_MHz": 0.227, "highest_NQR_line_MHz": 0.177}, "H2": {"Vzz_1e21_V_per_m2": 4.02, "asymmetry": 0.02, "isotope": "2H", "quadrupole_coupling_size_MHz": 0.278, "highest_NQR_line_MHz": 0.21}, "H3": {"Vzz_1e21_V_per_m2": 3.29, "asymmetry": 0.11, "isotope": "2H", "quadrupole_coupling_size_MHz": 0.227, "highest_NQR_line_MHz": 0.177}, "S1": {"Vzz_1e21_V_per_m2": -21.5, "asymmetry": 0.11, "isotope": "33S", "quadrupole_coupling_size_MHz": 36.1, "highest_NQR_line_MHz": 18.1}, "S2": {"Vzz_1e21_V_per_m2": -21.1, "asymmetry": 0.03, "isotope": "33S", "quadrupole_coupling_size_MHz": 35.3, "highest_NQR_line_MHz": 17.7}, "O1": {"Vzz_1e21_V_per_m2": 12.4, "asymmetry": 0.12, "isotope": "17O", "quadrupole_coupling_size_MHz": 7.66, "highest_NQR_line_MHz": 2.29}, "O2": {"Vzz_1e21_V_per_m2": -12.4, "asymmetry": 0.87, "isotope": "17O", "quadrupole_coupling_size_MHz": 7.7, "highest_NQR_line_MHz": 2.08}, "O3": {"Vzz_1e21_V_per_m2": 11.4, "asymmetry": 0.02, "isotope": "17O", "quadrupole_coupling_size_MHz": 7.05, "highest_NQR_line_MHz": 2.12}, "O4": {"Vzz_1e21_V_per_m2": 12.5, "asymmetry": 0.23, "isotope": "17O", "quadrupole_coupling_size_MHz": 7.73, "highest_NQR_line_MHz": 2.29}, "O5": {"Vzz_1e21_V_per_m2": 12.9, "asymmetry": 0.11, "isotope": "17O", "quadrupole_coupling_size_MHz": 7.98, "highest_NQR_line_MHz": 2.39}, "O6": {"Vzz_1e21_V_per_m2": 12.6, "asymmetry": 0.12, "isotope": "17O", "quadrupole_coupling_size_MHz": 7.79, "highest_NQR_line_MHz": 2.33}, "O7": {"Vzz_1e21_V_per_m2": 12.6, "asymmetry": 0.21, "isotope": "17O", "quadrupole_coupling_size_MHz": 7.82, "highest_NQR_line_MHz": 2.32}, "O8": {"Vzz_1e21_V_per_m2": 13.1, "asymmetry": 0.11, "isotope": "17O", "quadrupole_coupling_size_MHz": 8.09, "highest_NQR_line_MHz": 2.42}}}, "structure": {"cell": {"a": 6.278, "b": 7.675, "c": 8.815, "alpha": 100.29, "beta": 109.63, "gamma": 112.26}, "sites": [["Na", "2i", 0.0679, 0.178, 0.4141], ["Mg", "1a", 0, 0, 0], ["Mg", "1d", 0.5, 0, 0], ["Mg", "2i", 0.3186, 0.8273, 0.3102], ["H", "2i", 0.0518, 0.5567, 0.7679], ["H", "2i", 0.1167, 0.7133, 0], ["H", "2i", 0.1992, 0.4439, 0.2296], ["S", "2i", 0.2571, 0.2582, 0.7999], ["S", "2i", 0.4359, 0.6964, 0.6534], ["O", "2i", 0.0156, 0.8319, 0.3449], ["O", "2i", 0.0987, 0.5168, 0.2141], ["O", "2i", 0.2138, 0.8542, 0.0722], ["O", "2i", 0.2337, 0.0865, 0.8756], ["O", "2i", 0.2861, 0.2509, 0.2307], ["O", "2i", 0.322, 0.7466, 0.7734], ["O", "2i", 0.4054, 0.2444, 0.6977], ["O", "2i", 0.4698, 0.8596, 0.5711]], "relaxed_in": "r²SCAN+rVV10", "starting_structure": "a calculated one from the Materials Project"}, "ground_state": {"method": "r²SCAN+rVV10", "program": "dft", "energy_above_hull_meV_per_atom": 50, "magnetic_order": "none"}, "notes_on_the_results": {"notes": ["Where the asymmetry is near 1, Vzz's sign and axis say little."]}, "run_times": {"this_property": ["r²SCAN+rVV10 single point with electric field gradients (32 atoms, 120 k-points): 18 s on 16 vCPUs (AMD EPYC)."]}}